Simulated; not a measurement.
{"series": "Loss of H from MHMe3 as a radical, in the gas", "what_changes": "the central atom, M", "about": "These values are gathered from the members' own records, and the series may have further members that aren't given here. A pair of members is compared in the methods that have both. The methods disagree on it if two put it in opposite orders, each by more than any stated margin, and it's otherwise too close to tell if one is within that margin. Signs are counted likewise. A percentage is null where the mean size is within the margin. Agreement between methods doesn't show that they're right.", "quantities": [{"quantity": "the reaction's enthalpy at 298 K, in kJ/mol", "methods_and_checks": ["Single points, in Gaussian bases, on PBE0-D3(BJ) structures, with shared vibrational and spin–orbit terms. CCSD(T) is in a triple-zeta basis, with MP2's correction to quadruple zeta. A member may never have been made. The check that follows covers only the members that are marked as within it. On 36 measured main-group bond enthalpies (nearly all to H, halogens or alkyls, and none of them to Ga or In), ωB97M-V is off by a mean of 10 kJ/mol (3.1%), and passes the marks that were set beforehand."], "members": [{"member": "SiHMe3", "note": "It's within the check.", "ωB97M-V": 399.4, "PBE0-D3(BJ)": 373.8, "r²SCAN-D4": 375.7, "ωB97M(2)": 397.2, "CCSD(T)": 394.9}, {"member": "GeHMe3", "note": "It's within the check.", "ωB97M-V": 356.3, "PBE0-D3(BJ)": 344.9, "r²SCAN-D4": 346.6, "ωB97M(2)": 361.1, "CCSD(T)": 362.3}, {"member": "SnHMe3", "note": "It's within the check.", "ωB97M-V": 320.4, "PBE0-D3(BJ)": 308.3, "r²SCAN-D4": 307.9, "ωB97M(2)": 322.4, "CCSD(T)": 323.1}], "agreement": {"margin": 4.0, "all methods": {"on_each_member's_sign": {"agree": 3, "disagree": 0}, "on_each_pair's_order": {"agree": 3, "disagree": 0}}, "PBE0-D3(BJ) against ωB97M-V": {"on_each_member's_sign": {"agree": 3, "disagree": 0}, "on_each_pair's_order": {"agree": 3, "disagree": 0}, "mean_difference": -16.4, "mean_absolute_difference_as_percent_of_the_mean_size": 4.6, "mean_absolute_difference_in_changes_between_members_as_percent_of_their_mean_size": 18.0}, "r²SCAN-D4 against ωB97M-V": {"on_each_member's_sign": {"agree": 3, "disagree": 0}, "on_each_pair's_order": {"agree": 3, "disagree": 0}, "mean_difference": -15.3, "mean_absolute_difference_as_percent_of_the_mean_size": 4.3, "mean_absolute_difference_in_changes_between_members_as_percent_of_their_mean_size": 17.7}, "ωB97M(2) against ωB97M-V": {"on_each_member's_sign": {"agree": 3, "disagree": 0}, "on_each_pair's_order": {"agree": 3, "disagree": 0}, "mean_difference": 1.53, "mean_absolute_difference_as_percent_of_the_mean_size": 0.8, "mean_absolute_difference_in_changes_between_members_as_percent_of_their_mean_size": 8.9}, "CCSD(T) against ωB97M-V": {"on_each_member's_sign": {"agree": 3, "disagree": 0}, "on_each_pair's_order": {"agree": 3, "disagree": 0}, "mean_difference": 1.4, "mean_absolute_difference_as_percent_of_the_mean_size": 1.2, "mean_absolute_difference_in_changes_between_members_as_percent_of_their_mean_size": 13.3}}}, {"quantity": "the length of the bond that breaks, in Å", "methods_and_checks": ["Relaxed in PBE0-D3(BJ), in the DFT code. On 33 measured gas-phase bond lengths, PBE0-D3(BJ) is off by a mean of 0.009 Å (0.5%), and passes the marks that were set beforehand."], "members": [{"member": "SiHMe3", "PBE0-D3(BJ)": 1.493}, {"member": "GeHMe3", "PBE0-D3(BJ)": 1.539}, {"member": "SnHMe3", "PBE0-D3(BJ)": 1.722}]}]}